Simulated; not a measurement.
{"formula": "AgMnO3", "space_group": "Cmmm", "property": "optical response and colour of a metal", "method": {"name": "r²SCAN+U (U = 1.7 eV on Mn)", "program": "dft", "known_error": "In our tests on 21 metals, its reflectance near 633 nm missed the measured one by 4 percentage points in the median, but by 19 to 28 in copper, TiN and AuAl₂, and in an earlier test by 38 in VN."}, "notes": ["The spectrum is that of independent particles, without local fields or spin–orbit coupling. The free electrons' damping isn't calculated, but taken as 0.1 eV. The transitions between bands are smeared by 0.1 eV, and their lifetimes, which would smooth peaks and dips, are left out.", "A reflectance is a flat surface's at normal incidence, and the colour is that of its mirror reflection in daylight. They and ε are means over polarisations. The film is free-standing and has that mean ε, and the sunlight is AM1.5G. The sphere is far smaller than the wavelength, and a value for a range is a mean over photon energy. The dip is the lowest clear local minimum from 390 to 750 nm, and its place is only rough.", "r²SCAN+U puts the filled d bands of Ag too high, so any transitions from them begin too low, in a true metal by some tenths of an eV. These are the figures of the magnetic order that is given, and can change much with that order. The plasma energy and colour can be far off if the moments are false.", "The lowest plasmon is taken as the first energy at which ε₁ rises through zero with an ε₂ under 2, or under 5 if that zero is sharp. The strongest peak of energy loss can lie far higher. Over 8 eV ε₁ often grazes zero, so the plasmon can be many eV wide, and another zero could have counted. Its energy hasn't been tested against measurement.", "The remaining notes are on the crystal's structure and ground state.", "r²SCAN+U can choose the wrong magnetic order, or give one to a crystal that really has none."], "caution": "The crystal's structure or ground state is in some doubt; see the notes after the results.", "values": {"unscreened_plasma_energy_of_free_electrons_eV": 1.97, "least_unscreened_plasma_energy_over_polarisations_eV": 1.29, "polarisation_of_plasmon_and_onset": "along b", "lowest_plasmon_eV": 8.82, "interband_onset_eV": null, "reflectance_percent": {"450 nm": 32, "550 nm": 33, "633 nm": 34, "650 nm": 36}, "permittivity_at_633_nm": {"ε1": 6.7, "ε2": 9.1}, "dip_in_reflectance": {"wavelength_nm": 460, "reflectance_percent": 31}, "interband_ε2": {"0.5 eV": 4.2, "0.75 eV": 4.5, "1 eV": 4.8, "1.25 eV": 4.0, "1.5 eV": 8.7, "2 eV": 8.6, "3 eV": 8.8, "5 eV": 5.4}, "colour_CIELAB": {"L*": 64, "a*": 0, "b*": 1, "C*": 1}, "sunlight_absorbed_by_an_opaque_piece_percent": 67, "daylight_through_a_10_nm_film_percent": 44, "width_of_hyperbolic_range_eV": 0.0, "absorption_of_a_small_sphere_in_water_um2_per_um3": {"400 to 700 nm": 13, "700 to 1350 nm": 4.2}, "mean_interband_ε2_from_800_to_2500_nm": 5.0}, "structure": {"cell": {"a": 7.229, "b": 10.354, "c": 2.902}, "sites": [["Ag", "2a", 0, 0, 0], ["Ag", "2b", 0.5, 0, 0], ["Mn", "4f", 0.25, 0.25, 0.5], ["O", "4j", 0, 0.1798, 0.5], ["O", "8p", 0.2047, 0.3637, 0]], "relaxed_in": "r²SCAN+U (U = 1.7 eV on Mn)", "starting_structure": "a calculated one from the Alexandria database"}, "ground_state": {"method": "r²SCAN+U", "program": "dft", "energy_above_hull_meV_per_atom": 44, "magnetic_order": "ferrimagnetic"}, "notes_on_the_results": {"notes": ["The free electrons' plasma energy is 1.97 eV (2.1 along a, 2.4 along b and 1.3 along c). The plasmon is given for light polarised along b, where the crystal conducts best. That polarisation's ε₁ first rises through zero at 0.55 eV, but with an ε₂ of 11 that is too damped to count as a plasmon. The lowest zero that is sharp, or has little loss, is the plasmon at 8.82 eV.", "Up to 8 eV, the mean ε₂ of the transitions between bands has local peaks of 10 at 1.8 eV and 8.9 at 3.1 eV. For light polarised along b, the ε₂ of the transitions between bands is already over 1 at 0.3 eV, the lowest energy that is looked at, so no onset is given. A clear window, in which it stays under 1 just above the plasmon, is looked for only where the plasmon lies under 5 eV.", "At 633 nm, by axis, ε is 9.6 + 11i along a, 5.9 + 9.6i along b and 4.4 + 6.4i along c. Depending on the polarisation, it reflects 39% along a, 35% along b and 28% along c, a contrast of 11 points.", "The absorption of a small sphere of it in water has no strong, clear peak between 0.5 and 5 eV, but rises to 50 μm² per μm³ by 5 eV. The sphere's plasmon needs ε₁ near −3.5 and a small ε₂.", "From 6.04 eV to 8 eV, the highest that is looked at, ε₁ is negative for one polarisation and positive for another, and that is the widest of several such stretches. But to count as hyperbolic it has to be larger in size than ε₂ in both, and no such range is 0.05 eV wide. Within that stretch it comes nearest at 7.25 eV, where ε is −0.03 + 2.1i along a, −0.80 + 3.9i along b and 0.99 + 4.8i along c.", "The remaining notes are on the crystal's structure and ground state.", "The crystal comes out as a metal with its U, which suits insulators: a U favours moments, and an order of charges or orbitals that would open a gap can be missed."]}, "run_times": {"this_property": ["r²SCAN+U single point with independent-particle optics (10 atoms, 864 k-points, 432-point k-mesh for the optics, 102 bands, k·p interpolation between the k-points, spin-polarised): 33 s on 16 vCPUs (AMD EPYC)."]}}